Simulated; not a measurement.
{"formula": "SrLa4Se5", "space_group": "I4/mmm", "property": "optical response and colour of a metal", "method": {"name": "r²SCAN+rVV10", "program": "dft", "known_error": "In our tests on 21 metals, its reflectance near 633 nm missed the measured one by 4 percentage points in the median, but by 19 to 28 in copper, TiN and AuAl₂, and in an earlier test by 38 in VN."}, "notes": ["The spectrum is that of independent particles, without local fields or spin–orbit coupling. The free electrons' damping isn't calculated, but taken as 0.1 eV. The transitions between bands are smeared by 0.1 eV, and their lifetimes, which would smooth peaks and dips, are left out.", "A reflectance is a flat surface's at normal incidence, and the colour is that of its mirror reflection in daylight. They and ε are means over polarisations. The film is free-standing and has that mean ε, and the sunlight is AM1.5G. The sphere is far smaller than the wavelength, and a value for a range is a mean over photon energy. The dip is the lowest clear local minimum from 390 to 750 nm, and its place is only rough.", "r²SCAN+rVV10 misplaces the f levels of La, so the transitions from or to them are unreliable.", "The lowest plasmon is taken as the first energy at which ε₁ rises through zero with an ε₂ under 2, or under 5 if that zero is sharp. The strongest peak of energy loss can lie far higher. Over 8 eV ε₁ often grazes zero, so the plasmon can be many eV wide, and another zero could have counted. Its energy hasn't been tested against measurement."], "values": {"unscreened_plasma_energy_of_free_electrons_eV": 4.37, "least_unscreened_plasma_energy_over_polarisations_eV": 3.3, "polarisation_of_plasmon_and_onset": "across c", "lowest_plasmon_eV": 11.39, "interband_onset_eV": null, "reflectance_percent": {"450 nm": 9, "550 nm": 21, "633 nm": 21, "650 nm": 26}, "permittivity_at_633_nm": {"ε1": 0.07, "ε2": 2.4}, "dip_in_reflectance": {"wavelength_nm": 420, "reflectance_percent": 8}, "interband_ε2": {"0.5 eV": 36, "0.75 eV": 8.3, "1 eV": 4.9, "1.25 eV": 2.2, "1.5 eV": 1.6, "2 eV": 2.3, "3 eV": 1.2, "5 eV": 7.4}, "colour_CIELAB": {"L*": 52, "a*": -8, "b*": 22, "C*": 23}, "sunlight_absorbed_by_an_opaque_piece_percent": 49, "daylight_through_a_10_nm_film_percent": 73, "width_of_hyperbolic_range_eV": 0.0, "absorption_of_a_small_sphere_in_water_um2_per_um3": {"400 to 700 nm": 24, "700 to 1350 nm": 27}, "mean_interband_ε2_from_800_to_2500_nm": 7.5}, "structure": {"cell": {"a": 4.311, "c": 30.59}, "sites": [["Sr", "2a", 0, 0, 0], ["La", "4e", 0, 0, 0.2005], ["La", "4e", 0, 0, 0.3983], ["Se", "2b", 0, 0, 0.5], ["Se", "4e", 0, 0, 0.1], ["Se", "4e", 0, 0, 0.2997]], "relaxed_in": "r²SCAN+rVV10", "starting_structure": "a calculated one from the Alexandria database"}, "ground_state": {"method": "r²SCAN+rVV10", "program": "dft", "energy_above_hull_meV_per_atom": 15, "magnetic_order": "none"}, "notes_on_the_results": {"notes": ["The free electrons' plasma energy is 4.37 eV (4.8 across c and 3.3 along c). The plasmon is given for light polarised across c, where the crystal conducts best. That polarisation's ε₁ first rises through zero at 1.96 eV, but with an ε₂ of 2.6 that is too damped to count as a plasmon. With such a loss a zero counts only if its width is under a fifth of its energy, and this one's width is 0.70 eV. The lowest zero that is sharp, or has little loss, is the plasmon at 11.39 eV. By axis, the lowest plasmons are: none under 8 eV (a zero at 1.96 eV is too damped) across c and 1.94 eV along c.", "Up to 8 eV, the mean ε₂ of the transitions between bands has local peaks of 3.2 at 2.2 eV and 8.1 at 5.9 eV. For light polarised across c, the ε₂ of the transitions between bands is already over 1 at 0.3 eV, the lowest energy that is looked at, so no onset is given. But it falls under 1 higher up. Counting only energies below 5 eV, it stays there longest from 3.06 eV, and that stretch ends at 3.43 eV. A clear window, in which it stays under 1 just above the plasmon, is looked for only where the plasmon lies under 5 eV.", "At 633 nm, depending on the polarisation, it reflects 22% across c and 18% along c, a contrast of 5 points by the unrounded values.", "Between 0.5 and 5 eV, a small sphere of it in water absorbs with its most prominent peak at 1.58 eV, where its cross-section for each volume is 72 μm² per μm³ and ε is −3.4 + 2.2i for the polarisation that absorbs most. The sphere's plasmon needs ε₁ near −3.5 and a small ε₂.", "From 6.54 eV to 6.71 eV, ε₁ is negative for one polarisation and positive for another, and that is the widest of several such stretches. But to count as hyperbolic it has to be larger in size than ε₂ in both, and no such range is 0.05 eV wide. Within that stretch it comes nearest at 6.64 eV, where ε is 1.7 + 6.8i across c and −0.28 + 6.1i along c."]}, "run_times": {"this_property": ["r²SCAN+rVV10 single point with independent-particle optics (10 atoms, 200 k-points, 131 empty bands, k·p interpolation between the k-points): 55 min on 4 vCPUs (AMD EPYC)."]}}